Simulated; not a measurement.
{"step": "CH2CHCH* + O* → CHCHCH* + OH*", "face": "Ni(111)", "about": "Part of a network of reactions for the thermal atomic layer deposition of Ni on itself. The slab was cut from the crystal at rev-vdW-DF2's lattice (a = 3.497 Å), and is 6.1 Å thick, with its lowest 50% of atoms held. It's a magnet in rev-vdW-DF2, with up to 0.7 μB on an atom, and the learned potentials that proposed its structures take no spin. In rev-vdW-DF2's tests of this slab with Cl, CO and an adatom, a finer k-mesh than the energies' moved an energy of adsorption by up to 0.01 eV (0.8%), a wider cell (where the site was the same) by 0.007 eV (0.4%), and more held layers by 0.01 eV (0.6%), where the percentages are of those energies' mean size. r²SCAN+rVV10 makes the clean slab a stronger magnet than rev-vdW-DF2 does (0.81 μB an atom against 0.65), and can stand apart on it: counted from CH₄ and H₂, it puts a C atom 0.48 eV higher, against at most 0.13 on the pure metals without spin.", "method": "Plane-wave PAW DFT in our DFT code. rev-vdW-DF2 made the structures and vibrations, from starts that learned potentials proposed, and r²SCAN+rVV10, optB88-vdW and RPBE are single points on those structures. optB88-vdW is close kin to rev-vdW-DF2, so their agreement shows little, and RPBE has no dispersion, so it binds large fragments too weakly. A star marks what is adsorbed. Each fragment is alone in its cell on a clean face, where a film that grows is crowded and rough. Energies are electronic, with no zero-point energy unless they say so. The slab is Ni64, with its lowest 32 atoms held, in a cell of 0.85 nm² by 22.5 Å, with a dipole correction. Its k-mesh is 2×2 shifted for structures and 3×3 shifted for energies, which are extrapolated from a Gaussian smearing of 0.2 eV. Each energy had a search for lower electronic states. rev-vdW-DF2's also tested for a magnet, and the other methods have spin only where it found one. Wavenumbers are with the slab held still, so by the reduced mass the stretch of a bond to one of its atoms is too low, by up to about half where that atom is much the lighter. Reactants and products are each at their lowest found, and apart, from runs that aren't among those timed here. Atoms count as bonded within 1.22 times the sum of their covalent radii plus 0.1 Å, and hollows of different stacking aren't told apart.", "search": "The learned potential PET-MAD began 18 scans and 40 guesses with the bonds half made, and refined the lowest, which it also tried at 24 other places. Another learned potential climbed from 32 copies of the lowest tops. DFT tried 3 of the lowest paths, and a lower one may exist. Moves between sites and conformers are taken to be faster than the step. One calculator jumped between all these structures, which is the likely cause of any warning on its trajectory's energy.", "known_errors": ["Against 15 barriers of small molecules on Ru, Rh, Ir and NiAl, derived from measurements (three are those of functionals that match molecular beams, one of them RPBE), the mean absolute error was 0.41 eV (46% of the mean size) in rev-vdW-DF2, 0.50 (55%) in r²SCAN+rVV10, 0.35 (39%) in optB88-vdW and 0.16 (18%) in RPBE. On average rev-vdW-DF2 put the 7 from the gas 0.56 eV (77%) too low, the 5 splittings on the surface 0.29 eV (31%) too low and the 3 recombinations 0.28 eV (22%) too high. In rev-vdW-DF2, 29 differences between them of over 0.2 eV (0.87 on average) were 58% off, and 86% had the right sign. So rev-vdW-DF2 missed our pass mark (0.2 eV and 25%, with differences under 50% off and 85% right in sign). RPBE met it. Trends between faces are barely tested. No measured case had a halogen, a precursor or a large ligand, or was on Mo or a silicide.", "A random 162 steps were searched again on PET-MAD alone, about three times as hard and from another seed. In rev-vdW-DF2 its top was over 0.1 eV lower (about 14% of a typical barrier) in 24, and that much higher in 11. Only 10 of the lower ones were converged saddles that lead to the products, and those were at most 0.5 eV lower.", "As a test of the program alone, VASP made r²SCAN+rVV10 single points on the same structures for 1099 steps of smaller fragments without spin. Its barriers differed from our DFT code's by a mean 0.004 eV (0.6% of their mean size), and by at most 0.03."], "outcome": "The top is a saddle that was converged on DFT's forces, with a negative curvature along its mode. DFT relaxations from its two sides gave the structures before and after it. Those could stop at 0.05 eV/Å, so either may be a shelf and no true minimum.", "top_above_the_reactants_eV": {"rev-vdW-DF2": 1.2, "r²SCAN+rVV10": 1.14, "optB88-vdW": 1.24, "RPBE": 1.24, "range": "0.10 eV, 8% of their mean size (0.10 eV without RPBE)"}, "reaction_energy_eV": {"rev-vdW-DF2": 0.09, "r²SCAN+rVV10": -0.03, "optB88-vdW": 0.08, "RPBE": 0.13, "range": "0.16 eV, of values near zero (0.12 eV without RPBE)", "signs": "too near zero to tell"}, "rates": {"about": "By transition-state theory, at kT/h over the highest in free energy of the top and the two sides, with no tunnelling, diffusion or count of equivalent paths. Where two fragments meet, a constant is per site, and is to be multiplied by both coverages. The adsorbate's atoms vibrate harmonically on a rigid slab, with imaginary modes and those under 50 cm⁻¹ raised to that, which understates the entropy of what is loosely bound.", "°C": [200, 300, 400], "forward": {"rev-vdW-DF2_zero_point_change_to_the_top_eV": -0.14, "rev-vdW-DF2_prefactor_over_the_top_at_300_°C_per_s": "9.8e+12", "log10_rate_constant_per_s": {"rev-vdW-DF2": [1.6, 3.6, 5.1], "r²SCAN+rVV10": [2.3, 4.2, 5.6], "optB88-vdW": [1.2, 3.3, 4.8], "RPBE": [1.2, 3.3, 4.8], "range": [1.1, 0.9, 0.8], "range_without_RPBE": [1.1, 0.9, 0.8]}}, "backward": {"rev-vdW-DF2_zero_point_change_to_the_top_eV": -0.13, "rev-vdW-DF2_prefactor_over_the_top_at_300_°C_per_s": "5.2e+12", "log10_rate_constant_per_s": {"rev-vdW-DF2": [2.2, 4.1, 5.4], "r²SCAN+rVV10": [1.6, 3.6, 5.0], "optB88-vdW": [1.7, 3.6, 5.0], "RPBE": [2.2, 4.0, 5.3], "range": [0.6, 0.5, 0.4], "range_without_RPBE": [0.6, 0.5, 0.4]}}}, "in_rev-vdW-DF2": {"apart": {"CH2CHCH*": "C to 3 Ni (×2); C to 1 Ni; H to 1 Ni", "O*": "O to 3 Ni", "CHCHCH*": "C to 3 Ni (×2); C to 1 Ni", "OH*": "O to 3 Ni"}, "along_the_path": {"before": {"eV_against_the_top_on_the_structures_mesh": -1.09, "parting_C5–H6_Å": 1.1, "forming_H6–O8_Å": 3.16, "bonded": "C to 3 Ni; C to 1 Ni (×2); O to 3 Ni"}, "top": {"eV_against_the_top_on_the_structures_mesh": 0.0, "parting_C5–H6_Å": 1.42, "forming_H6–O8_Å": 1.28, "bonded": "C to 3 Ni (×2); C to 1 Ni; H to 1 Ni; O to 3 Ni"}, "after": {"eV_against_the_top_on_the_structures_mesh": -0.77, "parting_C5–H6_Å": 2.66, "forming_H6–O8_Å": 0.98, "bonded": "C to 3 Ni (×2); C to 1 Ni; O to 2 Ni"}}, "at_the_top": {"bonds_to_the_slab_Å": {"C1–Ni(s)": [1.9, 2.05, 2.12], "C3–Ni(s)": [2.05], "C5–Ni(s)": [2.04, 2.14, 2.15], "H6–Ni(s)": [1.77], "O8–Ni(s)": [1.87, 1.87, 2.13]}, "own_bonds_Å": {"C1–H2": 1.12, "C1–C3": 1.43, "C3–H4": 1.1, "C3–C5": 1.44, "C5–H7": 1.12}, "bader_charge_e": -1.3, "bader_charges_e": {"C1": -0.37, "H2": 0.04, "C3": -0.07, "H4": 0.05, "C5": -0.44, "H6": 0.38, "H7": 0.04, "O8": -0.93}, "work_function_eV": {"clean": 5.33, "with_it": 4.82}, "d_band_centre_of_the_bonded_atoms_when_clean_eV": -1.46, "moment_of_the_cell_μB": {"clean": 41.45, "with_it": 40.46}, "largest_move_of_a_slab_atom_Å": 0.12, "wavenumbers_cm-1": "1551i 166 200 250 308 342 375 422 424 499 570 640 701 881 972 1020 1132 1161 1227 1320 1374 2800 2811 2995", "structure_Å": "C1 0.00 0.00 1.46; H2 -0.69 0.66 2.04; C3 0.21 -1.28 2.06; H4 -0.43 -1.59 2.89; C5 1.21 -2.19 1.57; H6 2.61 -2.06 1.70; H7 1.21 -3.17 2.11; O8 3.80 -2.39 1.34; Ni(s) -0.19 -1.58 0.07; Ni(s) -1.36 0.61 0.05; Ni(s) 1.12 0.65 0.07; Ni(s) 1.10 -3.71 0.05; Ni(s) 2.35 -1.52 0.02; Ni(s) 3.65 -3.75 0.06; Ni(s) 4.88 -1.51 0.09"}}, "run_times": ["a search for a fragment's poses with the learned potential PET-MAD (71 atoms): 557 s on 16 vCPUs (Intel Xeon).", "a search for a step's saddles with the learned potential PET-MAD (72 atoms): 2,347 s on 16 vCPUs (Intel Xeon).", "rev-vdW-DF2 search for a saddle and its ends in our DFT code, with the learned potential PET-MAD choosing the steps (72 atoms): 1,467 s on 16 vCPUs (AMD EPYC).", "rev-vdW-DF2 relaxation of a slab in our DFT code (64 atoms): 78 s on 16 vCPUs (AMD EPYC).", "rev-vdW-DF2 single point on a slab in our DFT code, with a search for lower electronic states, 3 runs (64 to 72 atoms): 145 to 290 s each on 16 vCPUs (AMD EPYC, Intel Xeon).", "r²SCAN+rVV10 single point on a slab in our DFT code, with a search for lower electronic states, 2 runs (64 to 72 atoms): 550 to 908 s each on 16 vCPUs (AMD EPYC, Intel Xeon).", "optB88-vdW single point on a slab in our DFT code, with a search for lower electronic states, 2 runs (64 to 72 atoms): 158 to 190 s each on 16 vCPUs (AMD EPYC, Intel Xeon).", "RPBE single point on a slab in our DFT code, with a search for lower electronic states, 2 runs (64 to 72 atoms): 123 to 316 s each on 16 vCPUs (AMD EPYC, Intel Xeon).", "searches for saddles and their ends with a learned potential, and not DFT (72 atoms): 8 s on one shared H100.", "rev-vdW-DF2 force constants of an adsorbate by finite differences in our DFT code, 2 runs (72 atoms): 726 to 1,441 s each on 16 vCPUs (AMD EPYC, Intel Xeon)."]}